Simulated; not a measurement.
{"formula": "Zr6Tl2H", "space_group": "Fm-3m", "property": "orbital make-up of the electronic states", "method": {"name": "r²SCAN, with Löwdin's projections of the states", "program": "our DFT code", "known_error": "In our tests on 61 crystals, our DFT code and VASP agreed within 0.05 eV on a centre and 1 point on a share nine times in ten, but another choice of orbitals often changes a share by 10 to 60% of itself, and typically moves a centre by 0.1 eV, or by 0.3 for an early metal's d and 0.7 for a metal's p."}, "notes": ["Our DFT code projects the states on free atoms' orbitals, made orthogonal by Löwdin's method, and our own script averages over energy, so counts and shares are approximate.", "A shell's centre is the mean energy of the middle 80% of its filled states, over all its element's atoms, and its marks are the means around their 10% and 90% points. Its count includes its share of the bonds, so a formally empty shell has one too.", "Energies are from the Fermi level, and states are counted down to −12 eV, or −17 for Zr 4d, Tl 6s and Tl 6p. A shell may have gaps between its marks, so its centre is a mean and needn't be a level. Weight in a distant band can pull a mark far out, and the centre too.", "Densities of states are of both spins, and are converged to about 5%, except beside narrow peaks and in dips. Those at the Fermi level are averaged over about 0.1 eV, so beside a steep edge they take in its tail.", "The rest of the states lies in shells that aren't named, such as most elements' outer s, or in no orbital, as between the atoms. Most metals' empty p shells aren't projected on, so their neighbours' counts and shares take in part of that weight.", "These states are calculated without spin–orbit coupling, which would split Tl 6p."], "values": {"filled_shells": {"Zr 4d": {"electrons_per_atom": 3.1, "centre_eV": -1.49, "lower_mark_eV": -4.7, "upper_mark_eV": -0.4}, "Tl 6s": {"electrons_per_atom": 1.2, "centre_eV": -7.56, "lower_mark_eV": -8.2, "upper_mark_eV": -6.2}, "Tl 6p": {"electrons_per_atom": 2.5, "centre_eV": -2.38, "lower_mark_eV": -3.8, "upper_mark_eV": -1.1}, "H 1s": {"electrons_per_atom": 1.1, "centre_eV": -6.42, "lower_mark_eV": -6.9, "upper_mark_eV": -2.6}}, "states_at_the_fermi_level_per_eV_per_atom": 0.49, "mean_states_per_eV_per_atom_in_ranges_from_the_fermi_level": {"−1.5 to 0 eV": 0.83, "−0.3 to 0 eV": 0.5, "0 to 0.3 eV": 0.73, "0 to 1.5 eV": 0.71}, "shares_at_the_fermi_level_percent": {"Zr 4d": 85, "Tl 6p": 9, "Tl 6s": 1, "the rest": 5}, "states_at_the_fermi_level_per_eV_per_atom_of_its_element": {"Zr 4d": 0.63, "Tl 6s": 0.012, "Tl 6p": 0.19, "H 1s": 0.003}}, "structure": {"cell": {"a": 8.971}, "sites": [["Zr", "24e", 0.2505, 0, 0], ["Tl", "8c", 0.25, 0.25, 0.25], ["H", "4a", 0, 0, 0]], "relaxed_in": "r²SCAN", "starting_structure": "a calculated one from the Alexandria database"}, "ground_state": {"method": "r²SCAN", "program": "our DFT code", "energy_above_hull_meV_per_atom": 8, "magnetic_order": "none"}, "notes_on_the_results": {"notes": ["Within 1.5 eV of the Fermi level the density of states, per eV and atom and averaged over about 0.1 eV, is highest (1.52) at +0.45 eV. It stays above half of that from +0.18 to +0.78 eV. Within 1.5 eV of the Fermi level it is lowest (0.14) at +1.30 eV."]}, "run_times": {"this_property": ["Our DFT code, r²SCAN single point with density of states (9 atoms, 7×7×7 k-mesh, 13×13×13 k-mesh for the density of states): 45 s on 4 vCPUs (Intel Xeon)."]}}